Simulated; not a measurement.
{"title": "The residual resistivity of Al3Sc (L12) with Al on sites of Sc, 2.9 for each 100 of all its sites, which is 12% of its Sc sites", "composition, at.%": {"Sc": 22.1, "Al": 77.9}, "the perfect crystal": "Al3Sc (L12), Pm-3m (221)", "series": ["The residual resistivity of Al3Sc (L12) with Al on sites of Sc", "The residual resistivity of Al3Sc (L12) with defects, about 3 for each 100 of all the crystal's sites", "The residual resistivity of aluminides with Al on sites of the other element, about 3 for each 100 of all the crystal's sites"], "method": "The Kubo–Greenwood formula, summed by our own script on the levels and velocities of plane-wave PAW DFT in VASP 6.6.1, in r²SCAN, PBEsol and LDA, all on structures that PBEsol relaxed at 400 eV on 2×2×2 k-points. Each method has one self-consistent run on each cell, on 8 other inequivalent k-points, at 400 eV, with a Gaussian smearing of 0.1 eV and the PBE PAW datasets Al and Sc_sv. The runs have no spin, and no moments were tried. A periodic cell conducts perfectly by itself, so each one's conductivity, as a mean over directions, was summed with an added scattering rate η of 0.1 to 0.5 eV (a Lorentzian's half width), and fitted to 1/(ρ + aη) + cη. The result is the cells' mean ρ, and the extrapolation is our own. The atoms are at rest, so it leaves out phonons, as well as grain boundaries, surfaces, spin–orbit coupling and localisation beyond the cell.", "structures found by": "Three supercells of different shapes each had 52 Sc and 156 Al sites. In each, 6 random Sc atoms were replaced by Al. Each cell was shaken and relaxed on the learned potential PET-MAD, and PBEsol then relaxed its atoms and its cell. The disorder is frozen in, and wasn't annealed. We didn't calculate whether the crystal would hold so much, or would hold it in this form, so a real film may instead have other defects, clusters or a second phase.", "our tests": "We compared about 680 of our results with about 3 defects for each 100 sites, in PBEsol, with the dilute limit by another method and program, which they needn't match exactly. In hosts with ample carriers, about 530 defects with no spin gave a median of 0.99 times that limit, with four fifths between 0.78 and 1.22 times, and all between 0.3 and 2.5. Another 70 weak scatterers, whose limit is under 5 µΩ·cm, gave 0.8 to 2.3 times, and 34 that were run with spin 0.2 to 1.9. In semimetals and other hosts with few carriers, 46 gave 0.1 to 3.3 times. That leaves out the cases that we call unresolved and ten whose guests lay in another place, and no larger amount was compared. The functionals share these errors, so their spread is no bound on them.", "lab check": "This method narrowly passed its lab check on crystals. r²SCAN (or PBEsol, for three with moments) was off by a factor of 1.32 on average, where our limit for passing is 1.35, against the measured residual resistivities of 21 crystals with 2 to 26% of vacancies or solutes. It gave 0.6 to 1.3 times the measured value, but 3.5 times for one nitride whose perfect crystal is unstable. It put in the right order all ten pairs that differ only in amount, and whose measured values differ by over 20%. None had interstitials or exchanged atoms, and none was of NiAl, TiN, Ru, Mo, Rh or Ir.", "results": {"r²SCAN": {"the residual resistivity, in µΩ·cm": 29.5, "the same from each cell alone, µΩ·cm": [30.1, 32.4, 26.1], "the same from η of 0.2 to 0.6 eV, µΩ·cm": 32.5, "the same for the perfect crystal, which should give zero, µΩ·cm": 0.2, "states at the Fermi level, per eV and atom": 0.35, "the perfect crystal's states there": 0.29}, "PBEsol": {"the residual resistivity, in µΩ·cm": 30.6, "the same from each cell alone, µΩ·cm": [30.6, 33.4, 27.9], "the same from η of 0.2 to 0.6 eV, µΩ·cm": 33.9, "the same for the perfect crystal, which should give zero, µΩ·cm": 0.3, "states at the Fermi level, per eV and atom": 0.38, "the perfect crystal's states there": 0.31}, "LDA": {"the residual resistivity, in µΩ·cm": 31.3, "the same from each cell alone, µΩ·cm": [31.2, 33.9, 29.0], "the same from η of 0.2 to 0.6 eV, µΩ·cm": 34.8, "the same for the perfect crystal, which should give zero, µΩ·cm": 0.3, "states at the Fermi level, per eV and atom": 0.38, "the perfect crystal's states there": 0.31}}, "the methods' range, as % of their mean": 6, "the resistivity over the number of defects for each 100 of all the sites, µΩ·cm": {"r²SCAN": 10, "PBEsol": 11, "LDA": 11}, "each element's rough share of the states at the Fermi level within the atoms' spheres, in r²SCAN, %": {"Sc": 66, "Al": 34}, "the relaxed cells, in PBEsol": {"density, g/cm³": 3.04, "the perfect crystal's density, g/cm³": 3.09, "swelling over the perfect crystal with as many sites, % by volume (unsure by 0.5 points or more)": -0.2, "the largest principal strain of any cell against the perfect crystal, at equal volumes, % (unsure by up to 2 points)": 0.1, "rms move of the atoms from their sites, Å": 0.03, "shortest and typical distance from an atom of the first element to the nearest of the second, Å": {"Sc–Sc": [3.98, 4.03], "Sc–Al": [2.83, 2.86], "Al–Al": [2.81, 2.87]}}, "the first cell": {"vectors, Å": [[0.0, 8.146, -12.225], [0.003, 12.219, 8.15], [16.302, 0.003, 0.002]], "atoms, Å": [["Al", 16.3, 10.19, -10.18], ["Al", 2.03, 8.14, -10.2], ["Al", 2.04, 2.06, 0.0], ["Al", 0.05, 4.09, -4.07], ["Al", 0.0, 6.09, -2.08], ["Al", 2.04, 4.08, -2.07], ["Al", 2.04, 6.11, -4.08], ["Al", 16.3, 6.11, 2.05], ["Al", 2.04, 4.07, 2.04], ["Al", 2.05, 6.1, 0.0], ["Al", 16.3, 10.19, -6.12], ["Al", 2.06, 8.14, -6.07], ["Al", 2.04, 10.17, -8.14], ["Al", 16.3, 10.19, -2.02], ["Al", 2.06, 8.14, -2.07], ["Al", 2.08, 10.15, -4.07], ["Al", 16.3, 10.2, 2.03], ["Al", 2.04, 8.15, 2.04], ["Al", 2.04, 10.17, 0.0], ["Al", 16.3, 10.16, 6.15], ["Al", 2.01, 16.29, -6.08], ["Al", 2.03, 10.18, 4.08], ["Al", 16.3, 14.29, -6.08], ["Al", 2.04, 12.22, -6.1], ["Al", 2.03, 6.12, 4.08], ["Al", 16.3, 14.28, -2.06], ["Al", 2.04, 12.22, -2.05], ["Al", 2.01, 14.28, -4.08], ["Al", 0.01, 14.29, 2.06], ["Al", 2.04, 12.23, 2.05], ["Al", 2.03, 14.28, 0.0], ["Al", 0.01, 2.07, -2.07], ["Al", 2.03, 12.23, 6.11], ["Al", 2.05, 14.31, 4.07], ["Al", 0.01, 16.3, -4.07], ["Al", 0.0, 18.31, -2.07], ["Al", 2.01, 16.29, -2.07], ["Al", 2.01, 18.31, -4.08], ["Al", 0.0, 6.09, -6.07], ["Al", 2.05, 4.08, -6.08], ["Al", 2.04, 6.1, -8.15], ["Al", 4.07, 10.18, -10.19], ["Al", 6.12, 8.15, -10.19], ["Al", 6.11, 2.05, -0.01], ["Al", 4.04, 4.11, -4.08], ["Al", 4.07, 6.11, -2.08], ["Al", 6.07, 4.08, -2.08], ["Al", 6.07, 6.1, -4.08], ["Al", 4.08, 6.12, 2.04], ["Al", 6.12, 4.07, 2.04], ["Al", 6.1, 6.11, 0.0], ["Al", 4.07, 10.14, -6.08], ["Al", 6.08, 8.14, -6.08], ["Al", 6.1, 10.17, -8.14], ["Al", 4.07, 8.1, -4.07], ["Al", 4.07, 10.14, -2.07], ["Al", 6.08, 8.14, -2.07], ["Al", 6.07, 10.14, -4.07], ["Al", 4.07, 10.19, 2.03], ["Al", 6.12, 8.14, 2.04], ["Al", 6.1, 10.17, -0.01], ["Al", 4.07, 10.18, 6.12], ["Al", 6.12, 16.29, -6.12], ["Al", 6.12, 10.19, 4.07], ["Al", 4.08, 14.26, -6.11], ["Al", 6.11, 12.21, -6.1], ["Al", 6.12, 6.11, 4.08], ["Al", 4.07, 14.26, -2.05], ["Al", 6.11, 12.21, -2.05], ["Al", 6.12, 14.25, -4.08], ["Al", 4.07, 14.3, 2.07], ["Al", 6.1, 12.23, 2.04], ["Al", 6.11, 14.27, 0.01], ["Al", 4.07, 2.08, -2.07], ["Al", 6.11, 12.23, 6.11], ["Al", 6.06, 14.31, 4.07], ["Al", 4.07, 18.33, -2.05], ["Al", 6.12, 16.29, -2.04], ["Al", 6.12, 18.34, -4.08], ["Al", 4.07, 6.11, -6.07], ["Al", 6.07, 4.08, -6.08], ["Al", 6.1, 6.11, -8.15], ["Al", 8.15, 10.19, -10.18], ["Al", 10.2, 8.15, -10.18], ["Al", 10.19, 2.05, 0.0], ["Al", 8.15, 6.11, -2.05], ["Al", 10.19, 4.07, -2.03], ["Al", 10.19, 6.12, -4.08], ["Al", 8.15, 6.1, 2.05], ["Al", 10.21, 4.07, 2.07], ["Al", 10.19, 6.1, 0.0], ["Al", 8.15, 10.18, -6.11], ["Al", 10.2, 8.15, -6.12], ["Al", 10.22, 10.21, -8.15], ["Al", 8.15, 10.18, -2.03], ["Al", 10.2, 8.15, -2.03], ["Al", 10.2, 10.2, -4.07], ["Al", 8.15, 10.19, 2.03], ["Al", 10.2, 8.15, 2.04], ["Al", 10.21, 10.21, 0.0], ["Al", 8.16, 10.19, 6.11], ["Al", 10.2, 16.29, -6.12], ["Al", 10.19, 10.19, 4.07], ["Al", 8.16, 14.25, -6.12], ["Al", 10.22, 12.22, -6.14], ["Al", 10.22, 14.22, -8.15], ["Al", 8.16, 14.25, -2.03], ["Al", 10.21, 12.22, -2.0], ["Al", 10.2, 14.24, -4.07], ["Al", 8.14, 14.26, 2.03], ["Al", 10.22, 12.22, 2.01], ["Al", 10.22, 14.23, 0.0], ["Al", 8.14, 2.05, -2.04], ["Al", 10.19, 12.22, 6.11], ["Al", 10.2, 14.24, 4.07], ["Al", 8.16, 18.33, -2.04], ["Al", 10.2, 16.29, -2.03], ["Al", 10.19, 18.34, -4.08], ["Al", 8.15, 6.11, -6.1], ["Al", 10.2, 16.29, 2.02], ["Al", 10.18, 6.11, -8.15], ["Al", 12.23, 10.21, -10.16], ["Al", 14.27, 8.15, -10.19], ["Al", 14.27, 2.06, 0.0], ["Al", 12.23, 6.11, -2.04], ["Al", 14.31, 4.08, -2.08], ["Al", 14.3, 6.08, -4.07], ["Al", 12.23, 6.08, 2.07], ["Al", 14.24, 4.07, 2.07], ["Al", 14.27, 6.1, 0.0], ["Al", 12.23, 10.21, -6.14], ["Al", 14.26, 8.15, -6.12], ["Al", 14.24, 10.21, -8.15], ["Al", 12.23, 10.21, -2.0], ["Al", 14.26, 8.15, -2.03], ["Al", 14.24, 10.2, -4.07], ["Al", 12.23, 10.21, 2.0], ["Al", 14.25, 8.15, 2.04], ["Al", 14.24, 10.21, 0.0], ["Al", 12.23, 10.18, 6.12], ["Al", 14.29, 16.29, -6.08], ["Al", 14.27, 10.19, 4.08], ["Al", 12.23, 12.22, -8.15], ["Al", 12.23, 14.23, -6.14], ["Al", 14.24, 12.23, -6.14], ["Al", 14.24, 14.23, -8.14], ["Al", 12.24, 14.23, -2.01], ["Al", 14.25, 12.23, -2.01], ["Al", 14.29, 14.29, -4.07], ["Al", 12.23, 12.22, 0.0], ["Al", 12.24, 14.23, 2.01], ["Al", 14.25, 12.23, 2.01], ["Al", 14.25, 14.23, 0.0], ["Al", 12.24, 2.05, -2.04], ["Al", 14.29, 12.23, 6.11], ["Al", 14.31, 14.29, 4.07], ["Al", 12.24, 18.32, -2.05], ["Al", 14.29, 16.29, -2.06], ["Al", 14.3, 18.31, -4.08], ["Al", 12.24, 6.1, -6.1], ["Al", 14.3, 4.07, -6.07], ["Al", 14.29, 6.1, -8.15], ["Sc", 0.0, 0.05, 0.0], ["Sc", 0.01, 4.08, 0.02], ["Sc", 0.01, 8.14, -8.15], ["Sc", 16.25, 8.21, -4.07], ["Sc", 16.3, 8.13, 0.01], ["Sc", 16.29, 8.17, 4.04], ["Sc", 0.04, 12.21, -8.14], ["Sc", 16.3, 12.19, -4.08], ["Sc", 0.05, 12.22, 0.0], ["Sc", 0.0, 12.2, 4.07], ["Sc", 0.01, 16.3, 0.01], ["Sc", 4.07, 0.01, -0.01], ["Sc", 4.08, 4.07, 0.03], ["Sc", 4.06, 8.13, -8.18], ["Sc", 4.07, 8.14, 0.02], ["Sc", 4.08, 8.16, 4.08], ["Sc", 4.07, 12.23, -8.14], ["Sc", 4.08, 12.24, -4.08], ["Sc", 4.06, 12.24, 0.0], ["Sc", 4.07, 12.18, 4.08], ["Sc", 4.11, 16.29, -4.07], ["Sc", 4.08, 16.29, -0.04], ["Sc", 8.15, 0.02, 0.0], ["Sc", 8.19, 4.06, -4.09], ["Sc", 8.14, 4.08, -0.01], ["Sc", 8.14, 8.14, -8.15], ["Sc", 8.19, 8.16, -4.08], ["Sc", 8.15, 8.13, 0.0], ["Sc", 8.16, 8.16, 4.07], ["Sc", 8.12, 12.21, -8.14], ["Sc", 8.15, 12.21, -4.07], ["Sc", 8.1, 12.22, 0.0], ["Sc", 8.15, 12.23, 4.07], ["Sc", 8.17, 16.27, -4.07], ["Sc", 8.14, 16.3, 0.01], ["Sc", 12.24, 12.23, 8.14], ["Sc", 12.2, 4.07, -4.07], ["Sc", 12.23, 4.08, -0.02], ["Sc", 12.24, 8.1, -8.16], ["Sc", 12.23, 8.15, -4.07], ["Sc", 12.23, 8.11, 0.0], ["Sc", 12.23, 8.18, 4.08], ["Sc", 12.23, 12.22, -4.07], ["Sc", 12.24, 12.21, 4.11], ["Sc", 12.2, 16.29, -4.07], ["Sc", 12.24, 16.33, 0.0]]}, "run_times": ["relaxations with the learned potential PET-MAD, and not DFT, 4 runs (208 atoms): 32 to 47 s each on 4 vCPUs (AMD EPYC).", "PBEsol relaxation, in VASP, 4 runs (208 atoms): 578 to 1,074 s each on 32 vCPUs (AMD EPYC, Intel Xeon).", "r²SCAN single point with optical matrix elements, in VASP, 6 runs (208 atoms): 1,644 to 2,584 s each on 32 vCPUs (AMD EPYC).", "PBEsol single point with optical matrix elements, in VASP, 6 runs (208 atoms): 906 to 2,054 s each on 32 vCPUs (AMD EPYC, Intel Xeon).", "LDA single point with optical matrix elements, in VASP, 6 runs (208 atoms): 808 to 1,819 s each on 32 vCPUs (AMD EPYC, Intel Xeon)."]}